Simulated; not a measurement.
{"series": "on bare Mo(110): MH₄ dissociates at its bond to H", "what_changes": "the central atom M", "about": "These values are gathered from the members' own records, and the series may have further members that aren't given here. A pair of members is compared in the methods that have both. The methods disagree on it if two put it in opposite orders, each by more than any stated margin, and it's otherwise too close to tell if one is within that margin. Signs are counted likewise. A percentage is null where the mean size is within the margin. Agreement between methods doesn't show that they're right.", "quantities": [{"quantity": "the largest rise on the whole way from the reactants to the products, any desorption included, in eV", "methods_and_checks": ["Plane-wave PAW DFT on slabs in the DFT code, with no zero-point terms. A learned potential proposed the structures, r²SCAN+rVV10 converged them, and any other method is a single point on those. This sort of step missed our check against measurements. Against 10 barriers from the gas to the dissociation of H₂, CH₄ and NH₃ on elemental metals, derived from experiments, r²SCAN+rVV10 was off by 0.34 eV on average (55% of their mean size), and too low in 9. Of 24 differences over 0.3 eV between those cases, r²SCAN+rVV10 had the right sign in 24, and was off by 0.26 eV (35%) on average. Most of the references are for a rigid face, where ours relaxes. That of H₂ on Ru is on the way in from the gas, where ours is a later saddle. No precursor was checked. RPBE has no dispersion term, so can put a state that dispersion binds, as it does a large adsorbed molecule, far too high. The methods' agreement is therefore also counted without it."], "members": [{"member": "Ge", "note": "No saddle was found. Its own record lists a doubt.", "r²SCAN+rVV10": 0.0}, {"member": "Si", "r²SCAN+rVV10": 0.0, "rev-vdW-DF2": 0.0, "RPBE": 0.01}]}]}